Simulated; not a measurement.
{"layers_of": "hfac", "formula": "C5HO2F6", "series": "Only the coverage changes.", "abbreviations": {"hfac": "hexafluoroacetylacetonate, C5HO2F6"}, "face": "Ru(0001)", "about": "Part of a network of reactions for the thermal atomic layer deposition of Ru on itself. The slab was cut from the crystal at rev-vdW-DF2's lattice (a = 2.711, c = 4.276 Å), and is 6.4 Å thick, with its lowest 50% of atoms held. In rev-vdW-DF2's tests of this slab with Cl, CO and an adatom, a finer k-mesh than the energies' moved an energy of adsorption by up to 0.01 eV (0.5%), a wider cell (where the site was the same) by 0.01 eV (0.6%), and more held layers by 0.07 eV (3.3%), where the percentages are of those energies' mean size.", "method": "Plane-wave PAW DFT in our DFT code. rev-vdW-DF2 made the structures and vibrations, from starts that learned potentials proposed, and r²SCAN+rVV10, optB88-vdW and RPBE are single points on those structures. optB88-vdW is close kin to rev-vdW-DF2, so their agreement shows little. RPBE has no dispersion, so it binds large fragments too weakly, to the slab and to each other. A star marks what is adsorbed. Energies are electronic, with no zero-point energy unless they say so. PET-MAD ran with D3 dispersion. The slab is Ru100, with its lowest 50 atoms held, in a cell of 1.59 nm² by 27.5 Å, with a dipole correction. Its k-mesh is 2×2 shifted for structures and 3×3 shifted for energies, which are extrapolated from a Gaussian smearing of 0.2 eV. Each energy had a search for lower electronic states. rev-vdW-DF2's also tested for a magnet, and the other methods have spin only where it found one. Each layer is the lowest that was found with every copy whole and touching the slab, and with no atom of the slab over about 1.8 Å from its site. It has to repeat with the cell, so an order that doesn't fit is missed. Copies may not come within bonding distance, of about 1.25 single bonds, except by metal, Si or B atoms, or as bare P. Nothing here tests a layer against breaking up, or against a compound of the film. The cell holds only a few copies, and some counts can't pack evenly in it. So where the binding jumps, and by how much, depends on the cell as well as on the ligand. ", "known_errors": ["Against 9 binding energies of H, O and small molecules on Ru, Rh and Ir, derived from measurements, the mean absolute error was 0.33 eV (29% of the mean size) in rev-vdW-DF2, 0.49 (43%) in r²SCAN+rVV10, 0.33 (29%) in optB88-vdW and 0.29 (25%) in RPBE. In rev-vdW-DF2, all of them were too strong. RPBE's error is mostly that of NH₃ and two alkanes, which it binds too weakly or not at all. In rev-vdW-DF2, 7 differences between them of over 0.2 eV (0.61 on average) were 25% off, and 100% had the right sign. So rev-vdW-DF2 missed our pass mark (0.2 eV and 25%, with differences under 50% off and 85% right in sign). Trends between faces are barely tested. No measured case had a halogen, a precursor or a large ligand, or was on Mo or a compound.", "Against the 7 densest layers seen in vacuum on Ru and Rh, the mean absolute error was 0.10 of a layer (17% of the mean size) in rev-vdW-DF2, 0.14 (23%) in r²SCAN+rVV10, 0.10 (17%) in optB88-vdW and 0.08 (14%) in RPBE. Ours end where one more molecule binds by under 30 kT, partly at assumed temperatures, and Cl's and Br's were 56% and 31% too dense in rev-vdW-DF2, though slow sticking may limit the measured ones. Against 2 measured falls of binding with coverage on Ru, the mean absolute error was 0.18 eV (41% of the mean size) in rev-vdW-DF2, 0.15 (34%) in r²SCAN+rVV10, 0.18 (40%) in optB88-vdW and 0.07 (16%) in RPBE. So rev-vdW-DF2 met our pass mark (20% in the layers, and 0.2 eV and 50% in the falls). No measured case was of a large ligand, or on Mo or a compound.", "For 42 random fragments and faces, a search twice as long from another seed differed by 0.010 eV a copy on average over 216 counts (4% of their mean change with coverage), and 0.24 at worst, where no atom of the slab had moved by over 0.8 Å. Where one had, it was 0.037 eV a copy on average over 69 counts (11% of their mean change with coverage), and 0.23 at worst.", "In 54 random cases with no spin in the narrower cells, VASP's r²SCAN+rVV10 gave the changes in a copy's mean energy with coverage within 0.011 eV of this program's on average (2.4% of their mean size), and 0.05 eV at worst."], "search": "At each count the learned potential PET-MAD began 48 to 96 relaxations, of ordered and random arrangements and of changes to the lowest. Another learned potential also ranked the lowest, with short anneals. DFT relaxed up to 5 of each count, and a lower one may exist.", "reaction": "2 H2O(g) + 5 CH4(g) + 6 HF(g) → hfac* + 14.5 H2(g)", "how_to_read": "A further copy's energy is the mean for those added since the row before. Structures have z from the clean slab's highest atom, and leave out H. Distances between copies leave out H.", "clean_face_in_rev-vdW-DF2": {"sides_Å": [[13.55, 0.0], [-6.78, 11.74]], "repeats_of_its_smallest_cell": 25, "work_function_eV": 5.29, "highest_atoms_Å": "Ru 0.00 1.57 -2.07; Ru -1.36 3.91 -2.07; Ru -2.71 6.26 -2.07; Ru -4.07 8.61 -2.07; Ru -5.42 10.96 -2.07; Ru 2.71 1.57 -2.07; Ru 1.35 3.91 -2.07; Ru 0.00 6.26 -2.07; Ru -1.36 8.61 -2.07; Ru -2.71 10.96 -2.07; Ru 5.42 1.57 -2.07; Ru 4.06 3.91 -2.07; Ru 2.71 6.26 -2.07; Ru 1.35 8.61 -2.07; Ru 0.00 10.96 -2.07; Ru 8.13 1.57 -2.07; Ru 6.78 3.91 -2.07; Ru 5.42 6.26 -2.07; Ru 4.06 8.61 -2.07; Ru 2.71 10.96 -2.07; Ru 10.84 1.57 -2.07; Ru 9.49 3.91 -2.07; Ru 8.13 6.26 -2.07; Ru 6.77 8.61 -2.07; Ru 5.42 10.96 -2.07; Ru 1.35 0.78 0.00; Ru 0.00 3.13 0.00; Ru -1.36 5.48 0.00; Ru -2.71 7.83 0.00; Ru -4.07 10.17 0.00; Ru 4.06 0.78 0.00; Ru 2.71 3.13 0.00; Ru 1.35 5.48 0.00; Ru 0.00 7.83 0.00; Ru -1.36 10.17 0.00; Ru 6.78 0.78 0.00; Ru 5.42 3.13 0.00; Ru 4.06 5.48 0.00; Ru 2.71 7.83 0.00; Ru 1.35 10.17 0.00; Ru 9.49 0.78 0.00; Ru 8.13 3.13 0.00; Ru 6.78 5.48 0.00; Ru 5.42 7.83 0.00; Ru 4.06 10.17 0.00; Ru 12.20 0.78 0.00; Ru 10.84 3.13 0.00; Ru 9.49 5.48 0.00; Ru 8.13 7.83 0.00; Ru 6.78 10.17 0.00"}, "layers": [{"copies": 1, "per_nm²": 0.6, "each_further_copy_eV": {"rev-vdW-DF2": 7.63, "r²SCAN+rVV10": 7.88, "optB88-vdW": 7.38, "RPBE": 11.32, "range": "3.94 eV, 46% of their mean size (0.50 eV without RPBE)", "signs": "agree"}, "in_rev-vdW-DF2": {"copies_by_their_bonds": {"C to 1 Ru (×2); C to 2 Ru; O to 2 Ru (×2)": 1}, "bonds_to_the_slab_Å": {"C–Ru": "2.13 to 2.48", "O–Ru": "2.15 to 2.17"}, "mean_bader_charge_e": -1.41, "work_function_eV": 5.46, "largest_move_of_a_slab_atom_Å": 0.15, "structure_Å": "O 2.17 6.50 1.74; C 3.41 5.91 2.00; C 4.61 6.73 2.10; C 4.72 8.18 2.00; O 3.59 8.95 1.74; C 5.61 8.82 3.06; F 6.73 8.10 3.28; F 4.95 8.94 4.23; F 6.01 10.08 2.71; C 3.30 4.81 3.05; F 2.87 5.32 4.23; F 4.49 4.21 3.28; F 2.41 3.84 2.71"}}, {"copies": 2, "per_nm²": 1.3, "each_further_copy_eV": {"rev-vdW-DF2": 7.63, "r²SCAN+rVV10": 7.87, "optB88-vdW": 7.34, "RPBE": 11.44, "range": "4.10 eV, 48% of their mean size (0.53 eV without RPBE)", "signs": "agree"}, "mean_of_all_copies_eV": {"rev-vdW-DF2": 7.63, "r²SCAN+rVV10": 7.88, "optB88-vdW": 7.36, "RPBE": 11.38}, "in_rev-vdW-DF2": {"copies_by_their_bonds": {"C to 1 Ru (×2); C to 2 Ru; O to 2 Ru (×2)": 2}, "bonds_to_the_slab_Å": {"C–Ru": "2.13 to 2.52", "O–Ru": "2.14 to 2.19"}, "to_the_nearest_other_copy_Å": "2.69", "mean_bader_charge_e": -1.37, "work_function_eV": 5.59, "largest_move_of_a_slab_atom_Å": 0.13, "structure_Å": "O 8.67 1.85 1.74; C 7.44 1.26 1.99; C 6.23 2.08 2.10; C 6.13 3.53 1.99; O 7.27 4.28 1.74; C 5.23 4.18 3.04; F 4.12 3.45 3.29; F 5.89 4.35 4.21; F 4.81 5.43 2.66; C 7.56 0.20 3.08; F 7.85 0.77 4.28; F 6.41 -0.50 3.24; F 8.56 -0.68 2.82; O -2.76 5.67 1.74; C -2.64 7.03 1.99; C -1.32 7.63 2.12; C -0.02 6.98 2.01; O 0.05 5.62 1.72; C 0.98 7.34 3.11; F 0.80 6.55 4.19; F 2.28 7.15 2.71; F 0.86 8.62 3.51; C -3.65 7.50 3.04; F -3.46 6.86 4.21; F -3.57 8.83 3.27; F -4.94 7.23 2.67"}}, {"copies": 3, "per_nm²": 1.9, "each_further_copy_eV": {"rev-vdW-DF2": 7.79, "r²SCAN+rVV10": 8.0, "optB88-vdW": 7.42, "RPBE": 11.83, "range": "4.41 eV, 50% of their mean size (0.58 eV without RPBE)", "signs": "agree"}, "mean_of_all_copies_eV": {"rev-vdW-DF2": 7.68, "r²SCAN+rVV10": 7.92, "optB88-vdW": 7.38, "RPBE": 11.53}, "in_rev-vdW-DF2": {"copies_by_their_bonds": {"C to 1 Ru (×3); O to 2 Ru (×2)": 1, "C to 1 Ru (×2); C to 2 Ru; O to 2 Ru (×2)": 1, "C to 1 Ru (×3); O to 1 Ru; O to 2 Ru": 1}, "bonds_to_the_slab_Å": {"C–Ru": "2.12 to 2.51", "O–Ru": "2.00 to 2.21"}, "to_the_nearest_other_copy_Å": "2.62 to 2.64", "mean_bader_charge_e": -1.34, "work_function_eV": 5.71, "largest_move_of_a_slab_atom_Å": 0.17, "structure_Å": "O 8.60 1.84 1.75; C 7.33 1.30 1.98; C 6.18 2.20 2.12; C 6.16 3.64 2.02; O 7.31 4.35 1.73; C 5.29 4.36 3.05; F 4.19 3.66 3.38; F 6.00 4.60 4.18; F 4.86 5.59 2.61; C 7.37 0.20 3.03; F 7.76 0.68 4.23; F 6.15 -0.38 3.21; F 8.24 -0.79 2.70; O -2.77 5.66 1.75; C -2.66 7.02 1.99; C -1.34 7.63 2.13; C -0.04 6.98 2.02; O 0.05 5.63 1.71; C 0.96 7.33 3.12; F 0.79 8.58 3.59; F 0.84 6.47 4.16; F 2.27 7.23 2.70; C -3.69 7.50 3.02; F -3.56 6.83 4.19; F -3.59 8.82 3.27; F -4.98 7.27 2.60; O -0.16 -1.35 1.98; C -0.88 -0.24 2.19; C -0.36 1.09 2.16; C 1.08 1.40 1.95; O 1.26 2.79 1.72; C 2.01 0.96 3.08; F 1.86 1.74 4.17; F 3.34 1.05 2.72; F 1.82 -0.32 3.46; C -2.06 -0.54 3.10; F -2.80 -1.59 2.58; F -1.63 -0.97 4.31; F -2.88 0.50 3.29"}}, {"copies": 4, "per_nm²": 2.5, "each_further_copy_eV": {"rev-vdW-DF2": 9.58, "r²SCAN+rVV10": 9.83, "optB88-vdW": 8.93, "RPBE": 13.47, "range": "4.54 eV, 43% of their mean size (0.90 eV without RPBE)", "signs": "agree"}, "mean_of_all_copies_eV": {"rev-vdW-DF2": 8.15, "r²SCAN+rVV10": 8.39, "optB88-vdW": 7.77, "RPBE": 12.01}, "in_rev-vdW-DF2": {"copies_by_their_bonds": {"C to 1 Ru (×3); O to 1 Ru; O to 2 Ru": 2, "C to 1 Ru (×2); C to 2 Ru; O to 2 Ru (×2)": 1, "O to 1 Ru (×2)": 1}, "bonds_to_the_slab_Å": {"C–Ru": "2.12 to 2.53", "O–Ru": "1.99 to 2.26"}, "to_the_nearest_other_copy_Å": "2.45 to 2.47", "mean_bader_charge_e": -1.12, "work_function_eV": 5.61, "largest_move_of_a_slab_atom_Å": 0.16, "structure_Å": "O -0.88 6.78 1.74; C -2.08 7.39 2.06; C -3.30 6.62 2.13; C -3.46 5.18 2.00; O -2.36 4.38 1.77; C -4.44 4.54 2.97; F -5.62 5.20 3.03; F -3.95 4.47 4.22; F -4.72 3.25 2.59; C -1.86 8.41 3.18; F -1.25 7.83 4.23; F -3.02 8.93 3.63; F -1.07 9.46 2.78; O 4.00 5.75 1.94; C 3.24 6.83 2.16; C 3.71 8.17 2.15; C 5.14 8.50 1.95; O 5.31 9.89 1.71; C 6.06 8.06 3.10; F 7.37 7.96 2.70; F 5.72 6.87 3.61; F 6.03 8.96 4.11; C 2.07 6.47 3.06; F 1.32 5.48 2.43; F 2.50 5.93 4.21; F 1.27 7.50 3.35; O 4.14 3.03 1.80; C 4.47 1.77 2.12; C 3.60 0.65 2.18; C 2.13 0.72 2.17; O 1.49 1.85 1.94; C 1.49 -0.27 3.14; F 1.83 -1.54 2.78; F 1.97 -0.08 4.40; F 0.16 -0.20 3.19; C 5.70 1.67 3.04; F 6.29 2.86 3.21; F 5.37 1.19 4.25; F 6.66 0.80 2.54; O 9.46 0.28 2.03; C 9.88 0.37 3.23; C 10.92 1.12 3.78; C 11.91 1.84 3.12; O 12.26 1.80 1.89; C 12.77 2.76 4.03; F 13.43 3.68 3.33; F 11.99 3.39 4.94; F 13.68 2.03 4.73; C 9.05 -0.44 4.25; F 9.86 -1.15 5.08; F 8.23 -1.32 3.64; F 8.30 0.38 5.02"}}, {"copies": 5, "per_nm²": 3.1, "each_further_copy_eV": {"rev-vdW-DF2": 10.16, "r²SCAN+rVV10": 10.55, "optB88-vdW": 9.84, "RPBE": 14.44, "range": "4.60 eV, 41% of their mean size (0.71 eV without RPBE)", "signs": "agree"}, "mean_of_all_copies_eV": {"rev-vdW-DF2": 8.56, "r²SCAN+rVV10": 8.82, "optB88-vdW": 8.18, "RPBE": 12.5}, "in_rev-vdW-DF2": {"copies_by_their_bonds": {"C to 1 Ru; C to 2 Ru; H to 1 Ru; O to 1 Ru (×2)": 5}, "bonds_to_the_slab_Å": {"C–Ru": "2.19 to 2.49", "H–Ru": "1.96", "O–Ru": "1.98 to 2.09"}, "to_the_nearest_other_copy_Å": "2.53 to 2.54", "mean_bader_charge_e": -0.88, "work_function_eV": 5.69, "largest_move_of_a_slab_atom_Å": 0.2, "structure_Å": "O 1.65 5.56 1.90; C 2.23 6.72 2.17; C 1.47 7.94 2.01; C 1.60 9.21 2.72; O 1.50 10.28 2.08; C 1.69 9.37 4.25; F 2.86 9.97 4.59; F 0.69 10.16 4.69; F 1.60 8.19 4.89; C 3.33 6.50 3.20; F 2.86 5.82 4.26; F 3.91 7.62 3.65; F 4.30 5.70 2.63; O 7.07 0.86 1.90; C 7.66 2.03 2.17; C 6.89 3.24 2.01; C 7.03 4.51 2.72; O 6.92 5.58 2.08; C 7.12 4.67 4.25; F 8.29 5.26 4.59; F 6.12 5.46 4.69; F 7.02 3.49 4.89; C 8.75 1.80 3.20; F 8.28 1.12 4.26; F 9.33 2.92 3.65; F 9.72 0.99 2.63; O 3.01 -1.48 1.89; C 3.59 -0.32 2.17; C 2.83 0.90 2.01; C 2.96 2.16 2.72; O 2.86 3.24 2.08; C 3.05 2.33 4.25; F 4.22 2.92 4.59; F 2.05 3.11 4.69; F 2.96 1.15 4.89; C 4.68 -0.55 3.20; F 4.22 -1.23 4.26; F 5.26 0.57 3.65; F 5.65 -1.35 2.63; O 5.72 7.90 1.90; C 6.30 9.07 2.17; C 5.54 10.29 2.01; C 5.67 11.55 2.72; O 5.57 12.63 2.08; C 5.77 11.71 4.25; F 6.94 12.30 4.59; F 4.78 12.51 4.69; F 5.67 10.54 4.89; C 7.40 8.84 3.20; F 6.93 8.16 4.26; F 7.98 9.96 3.65; F 8.36 8.04 2.63; O -2.42 3.21 1.90; C -1.83 4.37 2.17; C -2.60 5.59 2.01; C -2.46 6.86 2.72; O -2.56 7.93 2.08; C -2.37 7.02 4.25; F -1.21 7.62 4.59; F -3.37 7.80 4.69; F -2.46 5.84 4.89; C -0.74 4.15 3.20; F -1.20 3.47 4.26; F -0.16 5.27 3.65; F 0.23 3.35 2.63"}}, {"copies": 6, "per_nm²": 3.8, "each_further_copy_eV": {"rev-vdW-DF2": 12.78, "r²SCAN+rVV10": 12.88, "optB88-vdW": 11.78, "RPBE": 16.43, "range": "4.65 eV, 35% of their mean size (1.10 eV without RPBE)", "signs": "agree"}, "mean_of_all_copies_eV": {"rev-vdW-DF2": 9.26, "r²SCAN+rVV10": 9.5, "optB88-vdW": 8.78, "RPBE": 13.16}, "in_rev-vdW-DF2": {"copies_by_their_bonds": {"O to 1 Ru": 2, "C to 1 Ru; O to 1 Ru (×2)": 1, "C to 1 Ru (×3); O to 1 Ru; O to 2 Ru": 1, "C to 1 Ru (×2); F to 1 Ru; O to 1 Ru (×2)": 1, "C to 1 Ru; H to 1 Ru; O to 1 Ru (×2)": 1}, "bonds_to_the_slab_Å": {"C–Ru": "2.13 to 2.34", "F–Ru": "2.40", "H–Ru": "1.89", "O–Ru": "1.99 to 2.22"}, "to_the_nearest_other_copy_Å": "2.36 to 2.50", "mean_bader_charge_e": -0.77, "work_function_eV": 6.17, "largest_move_of_a_slab_atom_Å": 0.14, "structure_Å": "O 1.30 9.96 2.04; C 0.74 9.16 2.81; C -0.02 7.98 2.29; C -1.40 7.85 2.85; O -2.41 7.94 2.14; C -1.73 7.49 4.34; F -1.85 8.61 5.08; F -2.89 6.82 4.38; F -0.80 6.71 4.89; C 0.96 9.56 4.31; F 0.99 8.50 5.12; F -0.02 10.39 4.73; F 2.11 10.23 4.45; O 1.03 5.23 3.69; C 1.82 5.59 4.55; C 2.97 6.43 4.33; C 3.32 6.97 3.12; O 2.91 6.66 1.91; C 4.23 8.17 3.19; F 5.41 7.94 2.48; F 3.65 9.21 2.56; F 4.57 8.56 4.41; C 1.54 5.32 6.07; F 2.67 4.90 6.70; F 0.57 4.43 6.25; F 1.18 6.47 6.70; O 13.25 3.13 1.93; C 11.93 3.18 2.11; C 11.05 2.06 2.07; C 11.43 0.64 1.92; O 10.28 -0.13 1.65; C 12.12 -0.02 3.11; F 12.92 -1.08 2.68; F 12.87 0.81 3.82; F 11.24 -0.55 3.98; C 11.52 4.34 2.97; F 12.19 5.46 2.49; F 11.87 4.17 4.25; F 10.21 4.64 2.94; O 5.45 2.51 1.97; C 5.93 1.26 2.01; C 7.37 0.99 2.23; C 7.98 2.17 2.79; O 8.13 3.23 2.16; C 8.31 2.14 4.31; F 9.46 1.45 4.52; F 8.46 3.37 4.80; F 7.34 1.50 4.98; C 5.02 0.31 2.76; F 5.31 -1.02 2.53; F 5.00 0.48 4.07; F 3.73 0.48 2.31; O 2.82 3.48 2.09; C 2.92 2.95 3.28; C 3.87 3.35 4.18; C 4.33 2.96 5.52; O 5.46 3.28 5.86; C 3.57 2.15 6.63; F 3.90 0.84 6.56; F 3.97 2.59 7.84; F 2.22 2.24 6.61; C 1.85 1.93 3.64; F 0.83 2.56 4.25; F 2.28 0.96 4.45; F 1.38 1.28 2.51; O 7.07 5.71 2.13; C 7.50 6.65 2.87; C 8.22 7.76 2.34; C 8.69 9.01 2.88; O 9.17 9.90 2.12; C 8.76 9.47 4.38; F 7.63 10.11 4.74; F 9.79 10.32 4.50; F 8.97 8.48 5.25; C 7.16 6.40 4.37; F 8.23 5.93 5.02; F 6.73 7.52 4.98; F 6.17 5.51 4.46"}}, {"copies": 7, "per_nm²": 4.4, "each_further_copy_eV": {"rev-vdW-DF2": 13.34, "r²SCAN+rVV10": 13.87, "optB88-vdW": 12.35, "RPBE": 15.66, "range": "3.31 eV, 24% of their mean size (1.52 eV without RPBE)", "signs": "agree"}, "mean_of_all_copies_eV": {"rev-vdW-DF2": 9.84, "r²SCAN+rVV10": 10.12, "optB88-vdW": 9.29, "RPBE": 13.51}, "in_rev-vdW-DF2": {"copies_by_their_bonds": {"F to 1 Ru; O to 1 Ru": 3, "F to 1 Ru; O to 3 Ru": 1, "C to 1 Ru (×2); O to 1 Ru (×2)": 1, "O to 1 Ru": 1, "C to 1 Ru; O to 1 Ru (×2)": 1}, "bonds_to_the_slab_Å": {"C–Ru": "2.13 to 2.38", "F–Ru": "2.27 to 2.37", "O–Ru": "2.03 to 2.35"}, "to_the_nearest_other_copy_Å": "2.45 to 2.49", "mean_bader_charge_e": -0.65, "work_function_eV": 6.84, "largest_move_of_a_slab_atom_Å": 0.13, "structure_Å": "O 6.70 9.91 2.25; C 7.23 10.37 3.34; C 6.93 10.17 4.67; C 5.76 9.56 5.21; O 4.79 9.17 4.57; C 5.67 9.54 6.76; F 5.19 10.75 7.18; F 4.84 8.59 7.20; F 6.88 9.35 7.34; C 8.35 11.34 3.11; F 7.85 12.36 2.29; F 8.86 11.96 4.16; F 9.40 10.78 2.42; O 9.58 3.92 1.67; C 9.99 3.87 2.96; C 9.26 3.49 4.02; C 9.81 3.31 5.40; O 10.83 2.70 5.64; C 8.97 3.89 6.59; F 7.72 3.37 6.58; F 9.55 3.62 7.76; F 8.87 5.23 6.47; C 11.44 4.28 3.11; F 11.79 4.66 4.32; F 11.74 5.36 2.28; F 12.27 3.29 2.68; O 4.09 4.88 1.94; C 3.82 3.57 1.99; C 2.45 3.06 2.22; C 1.51 3.96 2.82; O 1.03 4.97 2.26; C 1.19 3.59 4.31; F 0.34 2.53 4.37; F 0.66 4.61 4.98; F 2.32 3.20 4.94; C 4.84 2.81 2.86; F 4.62 1.48 2.82; F 4.81 3.22 4.13; F 6.13 3.03 2.42; O -3.15 7.42 6.29; C -2.06 7.26 5.77; C -1.71 7.42 4.35; C -2.57 7.69 3.31; O -2.24 7.87 2.06; C -4.06 7.69 3.60; F -4.42 8.61 4.49; F -4.83 7.96 2.47; F -4.42 6.45 3.99; C -0.94 6.76 6.73; F 0.32 6.95 6.28; F -1.05 7.32 7.94; F -1.11 5.41 6.89; O 2.23 12.76 2.11; C 2.83 12.36 3.19; C 2.39 12.19 4.49; C 1.13 12.43 5.11; O 0.11 12.89 4.61; C 1.18 12.05 6.64; F 1.46 10.74 6.79; F 2.17 12.73 7.26; F 0.02 12.33 7.25; C 4.25 11.88 3.04; F 4.23 10.64 2.46; F 4.95 11.87 4.15; F 5.02 12.68 2.19; O 2.84 8.10 2.08; C 3.65 7.46 2.81; C 5.01 7.31 2.37; C 5.96 6.34 2.89; O 6.79 5.76 2.14; C 6.25 6.09 4.41; F 6.94 7.17 4.86; F 5.20 5.96 5.22; F 7.00 4.99 4.53; C 2.89 6.85 4.06; F 3.13 5.52 4.19; F 1.57 6.97 3.82; F 3.13 7.43 5.23; O -1.46 10.76 1.96; C -1.05 10.40 3.15; C -1.75 10.76 4.27; C -1.61 10.41 5.67; O -0.89 9.57 6.17; C -2.64 11.13 6.61; F -2.79 12.45 6.29; F -3.86 10.55 6.45; F -2.30 11.03 7.89; C 0.28 9.67 3.11; F 0.89 9.49 4.26; F 1.17 10.41 2.31; F 0.19 8.47 2.46"}}], "denser_layers": "The search stopped once further copies bound over 3.5 eV more weakly than a lone one on PET-MAD. Beyond 5 in the cell further copies bind over 3.5 eV more weakly than a lone one in rev-vdW-DF2, so those rows are forced packings. A real layer may saturate well before that.", "whether_the_methods_agree_on_further_copies": {"margin_eV": 0.05, "on_each_member's_sign": {"agree": 7, "disagree": 0}, "on_each_pair's_order": {"agree": 18, "disagree": 1, "too_close_to_tell": 2}}, "run_times": ["a search for a fragment's layers with the learned potential PET-MAD (212 atoms): 6,185 s on 16 vCPUs (AMD EPYC).", "anneals by molecular dynamics, and relaxations with a learned potential, and not DFT, 7 runs (114 to 198 atoms): 66 to 141 s each on one shared H100.", "relaxations with a learned potential, and not DFT, 7 runs (114 to 198 atoms): 2 to 4 s each on one shared H100.", "rev-vdW-DF2 relaxation of a slab in our DFT code, 30 runs (100 to 198 atoms): 82 to 1,165 s each on 16 vCPUs (AMD EPYC, Intel Xeon).", "a run of our DFT code that needed more memory, 7 runs (114 to 198 atoms): 363 to 1,175 s each on 16 vCPUs (AMD EPYC, Intel Xeon).", "rev-vdW-DF2 single point on a slab in our DFT code, with a search for lower electronic states, 7 runs (114 to 198 atoms): 427 to 2,487 s each on 32 vCPUs (AMD EPYC, Intel Xeon).", "r²SCAN+rVV10 single point on a slab in our DFT code, with a search for lower electronic states, 8 runs (100 to 198 atoms): 330 to 758 s each on 16 vCPUs (AMD EPYC, Intel Xeon).", "optB88-vdW single point on a slab in our DFT code, with a search for lower electronic states, 8 runs (100 to 198 atoms): 94 to 335 s each on 16 vCPUs (AMD EPYC, Intel Xeon).", "RPBE single point on a slab in our DFT code, with a search for lower electronic states, 8 runs (100 to 198 atoms): 73 to 374 s each on 16 vCPUs (AMD EPYC, Intel Xeon).", "rev-vdW-DF2 single point on a slab in our DFT code, with a search for lower electronic states, 2 runs (100 atoms): 43 to 1,062 s each on 16 vCPUs (AMD EPYC)."]}